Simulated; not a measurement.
{"formula": "MgWO4", "space_group": "P2/c", "property": "relaxed structure and ground state", "method": {"name": "PBEsol", "program": "VASP 6.6.1", "in_general": "The crystal is relaxed with density functional theory in VASP, a plane-wave PAW code, using PBEsol, a GGA functional, with spin. DFT starts from a learned potential's guess (PET-MAD or PET-OMat) where that lies near the starting structure, and from the starting structure too where the guess goes far. A few collinear magnetic orders are tried wherever a moment survives, and the relaxation keeps the starting symmetry unless such an order lowers it. All this is at 0 K, for perfectly ordered crystals, without zero-point energy, spin–orbit coupling, a Hubbard U or long-range dispersion forces. VASP gives the energies, forces and stresses, and our own optimiser moves the atoms and the cell, with the stress corrected for the finite cutoff."}, "values": {"volume_Å3_per_atom": 10.95, "density_g_per_cm3": 6.88, "formation_energy_eV_per_atom": -2.495, "band_gap_eV": 3.36, "least_direct_gap_eV": 3.46, "magnetic_order": "none"}, "structure": {"cell": {"a": 4.695, "b": 5.685, "c": 4.925, "beta": 90.58}, "sites": [["Mg", "2e", 0, 0.1715, 0.25], ["W", "2f", 0.5, 0.6812, 0.25], ["O", "4g", 0.2422, 0.1228, 0.6004], ["O", "4g", 0.2845, 0.3934, 0.0643]], "relaxed_in": "PBEsol", "starting_structure": "a measured one from the Crystallography Open Database", "before_relaxation": {"space_group": "P2/c", "cell": {"a": 4.695, "b": 5.683, "c": 4.937, "beta": 90.93}, "sites": [["Mg", "2e", 0, 0.175, 0.25], ["W", "2f", 0.5, 0.6818, 0.25], ["O", "4g", 0.245, 0.123, 0.599], ["O", "4g", 0.28, 0.394, 0.065]]}}, "measured": ["Measured at an unlisted temperature: a = 4.695 Å, b = 5.683 Å, c = 4.937 Å and β = 90.93° (Zeitschrift für Kristallographie 207, 193, 1993; COD 9013903). The relaxed volume is 0.2% smaller. In the measured cell, the relaxed fractional coordinates put every atom within 0.03 Å of its measured place."], "notes_on_the_results": {"notes": ["Relaxed MgWO₄: space group P2/c, 12 atoms in the primitive cell, 10.95 Å³ per atom, 6.88 g/cm³", "Neighbours: Mg has 6 O (2 at 2.06, 2 at 2.08 and 2 at 2.16 Å) [MgO₆ octahedron, angles 78 to 104°]. W has 6 O (2 at 1.80, 2 at 1.91 and 2 at 2.13 Å) [WO₆ octahedron, uneven bonds, angles 75 to 103°]. O1 has 1 W at 1.80 Å and 2 Mg at 2.08 and 2.16 Å. O2 has 2 W at 1.91 and 2.13 Å and 1 Mg at 2.06 Å. The shortest Mg–Mg distance is 3.14 Å, W–W 3.21 Å and Mg–W 3.49 Å.", "Formation energy: −2.495 eV per atom, from hcp Mg (space group P6_3/mmc), bcc W (space group Im-3m) and O₂ molecules.", "Magnetism: no moments survive from a start with parallel spins.", "Band gap (PBEsol): 3.36 eV, indirect, from the zone-boundary point k = (0.5, 0, 0) to the zone-boundary point k = (0, 0.5, 0). The least direct gap is 3.46 eV, at the zone-boundary point k = (0, 0.5, 0). Here k is in the reciprocal axes of the conventional cell."]}, "run_times": {"this_calculation": ["VASP, PBEsol single point, 2 runs (12 atoms): 47 s (36 k-points, spin-polarised, light settings) and 84 s (144 k-points) on 16 vCPUs (AMD EPYC).", "The learned potential PET-OMat, finite-difference Hessian to precondition DFT's relaxation (12 atoms): 10 s on 4 vCPUs (AMD EPYC).", "VASP, PBEsol relaxation (12 atoms, 36 k-points, 4 steps): 74 s on 16 vCPUs (Intel Xeon).", "VASP, PBEsol single point with band energies (12 atoms, 72 k-points, bands at 188 k-points): 97 s on 16 vCPUs (AMD EPYC).", "Together these used 81 vCPU-minutes."]}}